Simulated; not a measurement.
{"formula": "ZnTiO3", "space_group": "R3c", "property": "point defect", "of": {"defect": "N on O's site"}, "method": {"name": "r²SCAN supercell at one k-point, searched from several starting structures in PBEsol, relaxed in VASP, given its energies by single points in our DFT code, corrected for its size, and set against HSE06's band edges", "program": "VASP 6.6.1 for the supercells' structures, with our DFT code for their energies, our DFT code for the band edges and the permittivity, and pydefect 0.10.1 for the correction", "known_error": "Twenty-four acceptors' levels were 0.26 eV from measured ones on average, and mostly too deep; formation energies were 0.5 eV off for Schottky and Frenkel pairs, nearly all in halides, and a like calculation of neutral oxygen vacancies was 0.8 eV off. All those tests but the oxygen vacancies' had VASP's energies for the supercells, and not our DFT code's. The cells weren't relaxed again in our DFT code, which would usually change the energies only slightly. A capture's relaxation and emission peak are more sensitive to that."}, "notes": ["Charges from +3 to −1 were calculated, in a supercell of 80 atoms whose images lie 10.2 Å apart. There, at one mean-value k-point, away from Γ, VASP relaxed 16 defect structures with PBEsol, and then, with r²SCAN, the best at each charge that the defect held. A relaxation stops, often at its first step in the second functional, once it is predicted to gain under 4 meV more in the first or 8 meV in the second, and that gain is counted. One that runs out of steps may have up to 50 meV left. The size correction (after Kumagai and Oba) uses a static permittivity of 28 to 37 by axis.", "The remaining notes are on the crystal's structure and ground state.", "A real form can lie above another if it is made at high pressure or temperature. DFT can also misrank two forms, as r²SCAN puts rutile above anatase, and hcp Co above bcc.", "In a wide-gap oxide of Ti, V, Nb, Ta, Mo or W, the gap in r²SCAN is typically 0 to 15% below the measured edge of absorption, by our tests."], "caution": "Some of these results are doubtful; see the notes after them.", "values": {"host_band_gap_eV": 4.57, "stable_charges": null, "transition_levels": [{"charges": "+3/+1", "above_valence_band_eV": null, "below_conduction_band_eV": null}, {"charges": "+1/0", "above_valence_band_eV": null, "below_conduction_band_eV": null}, {"charges": "0/-1", "above_valence_band_eV": null, "below_conduction_band_eV": null}], "formation_energy_with_fermi_level_at_valence_band_top_eV": {"+3": null, "+2": -0.24, "+1": null, "0": 2.76, "-1": 4.43}, "formation_energy_with_fermi_level_in_mid_gap_eV": 2.14, "growth_for_these_energies": {"favours_the_defect": "most", "chemical_potentials_from_elements_at_0_K_eV": {"N": -1.03, "O": -3.27}, "in_equilibrium_with": ["the phases into which the crystal would decompose, in its place", "N₂ gas at 1000 K and 1 bar", "elemental Zn", "solid Zn₂Ti₃O₈ from the Materials Project"]}, "unpaired_electrons": {"+3": null, "+1": 0, "0": 1, "-1": 0}, "capture_of_a_carrier": {"charge_before": 0, "captures": "electron", "zero_phonon_line_eV": 2.91, "relaxation_energy_eV": 1.0, "mean_phonon_energy_meV": 61, "huang_rhys_factor": 16.6, "classical_barrier_to_nonradiative_capture_eV": 0.9, "emission_peak_if_radiative_eV": 1.9, "emission_width_at_300_K_eV": 0.64}}, "structure": {"cell": {"a": 5.083, "c": 13.752}, "sites": [["Zn", "6a", 0, 0, 0], ["Ti", "6a", 0, 0, 0.2204], ["O", "18b", 0.0429, 0.3434, 0.2829]], "relaxed_in": "r²SCAN", "starting_structure": "a calculated one from the Materials Project"}, "ground_state": {"method": "r²SCAN", "program": "our DFT code", "energy_above_hull_meV_per_atom": 35, "magnetic_order": "none"}, "notes_on_the_results": {"notes": ["Aligned by the mean electrostatic potential, HSE06's valence-band top lies 0.78 eV below r²SCAN's, and its conduction-band bottom 0.54 eV above r²SCAN's, whose gap is 3.25 eV with the supercell's settings. Unless it is said below, a deep level stays put while those edges move, so its depth changes by that edge's shift.", "The formation energies and levels are from single points in our DFT code with r²SCAN, at the same k-point, on the structures that VASP relaxed: the perfect cell's and the defect's at charges of +3, +2, +1, 0 and −1. The elements' energies are our DFT code's too, as the chemical potentials are. The structures, the spins, the orbitals that decide which states count and the relaxation that follows a capture are VASP's. So are r²SCAN's own gap and band edges above, and the energy by which the perfect crystal traps a carrier, which therefore compares only roughly with the energies here.", "At a charge of −1, it has 2 Ti at 1.84 to 1.98 Å and 2 Zn at 1.97 to 2.11 Å, where O had 2 Ti at 1.86 to 2.12 Å and 2 Zn at 2.01 to 2.24 Å. At a charge of 0, with one unpaired electron and 64% of the atoms' spin on one N, it has 2 Zn at 1.97 to 2.20 Å and 2 Ti at 1.98 to 2.11 Å, where O had 2 Ti at 1.86 to 2.12 Å and 2 Zn at 2.01 to 2.24 Å. At a charge of +3, with two unpaired electrons and 54% of the atoms' spin on one N, it has 1 O at 1.28 Å, 1 Ti at 2.20 Å and 1 Zn at 2.27 Å, where O had 2 Ti at 1.86 to 2.12 Å and 2 Zn at 2.01 to 2.24 Å (of which 1 Zn is now 3.46 Å away and 1 Ti is now 2.52 Å away), and lies 1.3 Å off the site, and one Zn atom has moved 0.9 Å away from the defect's site.", "At a charge of +1 it or the atoms near it can rearrange, but the best such structure that was found misses being stable by 0.57 eV where it comes nearest: it has 1 O at 1.49 Å, 2 Ti at 2.01 Å and 1 Zn at 2.03 Å, where O had 2 Ti at 1.86 to 2.12 Å and 2 Zn at 2.01 to 2.24 Å (of which 1 Zn is now 3.01 Å away), and lies 0.8 Å off the site.", "These energies put the crystal 35 meV per atom above its competing phases of other formulas, so it is taken as level with them, which narrows the chemical potentials' range or fixes them.", "At a charge of 0 the defect can capture an electron from the conduction-band bottom, which frees 2.91 eV. The atoms then move, by 1.8 amu^½ Å in mass-weighted distance, and give 1.00 eV to phonons, so the emission peaks at 1.90 eV. Of that relaxation, 0.32 eV is the correction for the cell's size, mostly for the ions' polarisation beyond it. The motion and its forces are only those within the cell. By the forces that set off that motion, the phonons' mean energy is 61 meV, and so the Huang–Rhys factor is 17. That makes the band 0.58 eV wide at half its height in the cold, and 0.64 eV at 300 K. The two states' parabolas cross 0.90 eV up, which is the classical barrier to capture without light. Any error in HSE06's gap passes into these energies. Stiff modes rule the phonons' mean energy, so the Huang–Rhys factor is a lower bound. The electron is taken from its band's edge, though by this method it first traps itself in this crystal, by 0.46 eV, which would lower the zero-phonon line by as much. In our tests in GaN, this method's emission peaks were 0.15 to 0.9 eV too low.", "The closed shell at a charge of +1 came out unstable beside a stable open one, from whose structure it wasn't started. So a lower form or spin of it may have been missed, and its energy and levels aren't settled.", "These numbers aren't settled, and are only for information. With the Fermi level at the valence-band top, the formation energy came out at 1.80 eV at a charge of +1.", "N₂ and O₂ are taken as no richer than at 1000 K and 1 bar, and all else is at 0 K. With the Fermi level near enough to the valence-band top, or less than 0.14 eV below the conduction-band bottom, its energy is below zero, so it would form until it had pushed the Fermi level back.", "No charge more positive than +3 was calculated, though it may reach one, so a level may be missing, and the formation energy too high. Each charge's spin was chosen in PBEsol, at a k-point that splits degenerate levels, so a higher one may be the true one. Only the nearest neighbours are listed, so longer bonds may be left out. In such a compound of Ti, HSE06's gap may be too wide as well as too narrow, and the levels' depths err with it. The edges' error also passes into the formation energies of charged states, and of those with a shallow or localised carrier.", "With two or more holes, this defect may have a lower structure than the search found, since the atoms around it can then bond or move in more ways than were tried. So the values that this is likeliest to change aren't given, and the others are for the structures that were found.", "The remaining notes are on the crystal's structure and ground state.", "Another structure of this formula, one from the Materials Project in space group R-3, lies 26 meV per atom below the crystal."]}, "run_times": {"this_property": ["Our DFT code, r²SCAN single point, 7 runs: from 6 s (10 atoms, 108 k-points) to 1.9 min (80 atoms, 1 k-point, spin-polarised) on 4 vCPUs (Intel Xeon), summing to 7.3 min.", "Our DFT code, HSE06 single point with band energies (10 atoms, 4×4×4 k-mesh, bands at 2 k-points): 19 s on 16 vCPUs (AMD EPYC).", "Our DFT code, r²SCAN single point with band energies (10 atoms, 6×6×6 k-mesh, bands at 4 k-points): 11 s on 4 vCPUs (AMD EPYC).", "Our DFT code, r²SCAN DFPT Γ-point phonons, permittivity and Born charges with their ground state (10 atoms, 108 k-points, further k-points of its own for the field's response): 24 s on 4 vCPUs (AMD EPYC 9R45).", "pydefect, finite-size charge corrections, 19 runs: 1 to 3 s each on 4 vCPUs (AMD EPYC), summing to 43 s.", "Its runs, timed or not, include those on the perfect crystal, and any on an element, but not those behind its hull of competing phases."]}}